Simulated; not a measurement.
{"formula": "ScMnNi", "space_group": "Imma", "property": "magnetic ground state among collinear orders", "method": {"name": "r²SCAN", "program": "dft", "known_error": "On metals of V to Ni other than oxides and halides in our tests, it told rightly whether a magnet has a net moment or is an antiferromagnet in 82 of 96, made strong magnets' net moments 14% too large on average, and gave moments to 13 of 22 that have no magnetic order. Its competing phases and elements may have used one too. Put on one zero, their energies agreed within 0.13 meV per atom in nine of ten, but about one magnetic run in fifty ended in another state."}, "notes": ["The moments are spins alone, and a site's is that within a sphere whose radius is about 0.4 of its atom's shortest bond.", "Moments that are too large can reverse the polarisation's sign, as they do in iron.", "In our tests r²SCAN made most magnetic metals' net moments too large, a few by over half. A weak moment can be several times too large, and even a large one may not be real.", "r²SCAN's large moments on Mn made several metals' volumes over 5% too large in our tests."], "caution": "Some of these results are doubtful; see the notes after them.", "structure": {"cell": {"a": 5.188, "b": 5.074, "c": 6.846}, "sites": [["Sc", "4e", 0, 0.25, 0.6303], ["Mn", "4c", 0.25, 0.25, 0.25], ["Ni", "4a", 0, 0, 0]], "relaxed_in": "r²SCAN", "starting_structure": "a calculated one from the Alexandria database"}, "values": {"magnetic_order": "ferromagnetic", "kind_of_order_is_decided_in_this_method": true, "net_moment_μB_per_formula_unit": 3.01, "magnetisation_T": 0.78, "site_moments_μB": {"Sc": -0.46, "Mn": 3.29, "Ni": 0.53}, "spin_polarisation_at_fermi_level_percent": -38, "list_of_orders": [{"order": "parallel spins", "energy_meV_per_magnetic_atom": 0}, {"order": "spins opposed in half of the Mn–Mn pairs at 2.59 Å, none at 4.26 Å and none at 5.07 Å", "energy_meV_per_magnetic_atom": 34}, {"order": "spins opposed in half of the Mn–Mn pairs at 2.59 Å, half at 4.26 Å and none at 5.07 Å", "energy_meV_per_magnetic_atom": 43}, {"order": "spins opposed in all of the Mn–Mn pairs at 2.59 Å, half at 4.26 Å and all at 5.07 Å", "energy_meV_per_magnetic_atom": 65}]}, "ground_state": {"method": "r²SCAN", "program": "dft", "energy_above_hull_meV_per_atom": 0}, "notes_on_the_results": {"notes": ["By their coarse meshes of k-points, the list's energies can be several meV off.", "The polarisation is averaged over about 0.1 eV, and is negative since it favours the minority spin.", "The opposed moments on Sc are too small to count in the order's name, and over 0.5 μB they would make it ferrimagnetic.", "This is the lowest state found from 16 collinear starts. The list's distances and energies, per Mn or Ni atom, are from rougher runs with fewer k-points, on the structure relaxed from parallel spins. With the two compared states relaxed and with the full k-points, the best other state of short period (spins opposed in all of the pairs at 2.59 Å, none at 4.26 Å and none at 5.07 Å) lies 37 meV per Mn or Ni atom higher. An order that turns over less often, as with two layers up and two down, or unevenly, as with one spin in four, lies closer to parallel spins, at +27 meV per Mn or Ni atom with the full k-points, but isn't counted as the best other state. The list leaves out further states, from +66 up.", "The best other state, which lay at +68 meV per Mn or Ni atom in the rougher runs, has relaxed into a structure that differs from the ground state's by a strain of up to 6.8% and shifts of up to 0.05 Å. A start with parallel spins that is relaxed from there reaches no clearly lower form."]}}